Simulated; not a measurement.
{"formula": "GeAsSe", "space_group": "C2/m", "property": "point defect", "of": {"defect": "I on Se's site"}, "method": {"name": "r²SCAN+rVV10 supercell at one k-point, searched from several starting structures in PBEsol, corrected for its size, and set against HSE06's band edges", "program": "VASP 6.6.1, with our DFT code for the band edges and the permittivity, and pydefect 0.10.1 for the correction", "known_error": "Twenty donors' levels were 0.15 eV from measured ones on average, but the seven deeper than 0.1 eV were 0.4 off and the worst 1.4; formation energies were 0.5 eV off for Schottky and Frenkel pairs, nearly all in halides, and a like calculation of neutral oxygen vacancies was 0.8 eV off."}, "notes": ["Charges from +1 to −1 were calculated, in a supercell of 48 atoms whose images lie 10.2 Å apart. There, at one mean-value k-point, away from Γ, VASP relaxed eight defect structures with PBEsol, and then, with r²SCAN+rVV10, the best at each charge that the defect held. A relaxation stops, often at its first step in the second functional, once it is predicted to gain under 4 meV more in the first or 8 meV in the second, and that gain is counted. One that runs out of steps may have up to 50 meV left. The size correction (after Kumagai and Oba) uses a static permittivity of 8.3 to 14.9 by axis.", "I₂ is taken as no richer than at 1000 K and 1 bar, and all else is at 0 K.", "Only the nearest neighbours are listed, so longer bonds may be left out."], "caution": "Some of these results are doubtful; see the notes after them.", "structure": {"cell": {"a": 11.511, "b": 3.84, "c": 6.773, "beta": 93.78}, "sites": [["Ge", "4i", 0.0514, 0, 0.2916], ["As", "4i", 0.4003, 0, 0.9192], ["Se", "4i", 0.1454, 0, 0.6151]], "relaxed_in": "r²SCAN+rVV10", "starting_structure": "a calculated one from the Alexandria database"}, "values": {"host_band_gap_eV": 1.08, "stable_charges": [1, 0], "further_charges_may_be_stable": true, "transition_levels": [{"charges": "+1/0", "above_valence_band_eV": 0.68, "below_conduction_band_eV": 0.41}], "formation_energy_with_fermi_level_at_valence_band_top_eV": {"+1": 1.14, "0": 1.82}, "formation_energy_with_fermi_level_in_mid_gap_eV": 1.68, "growth_for_these_energies": {"favours_the_defect": "most", "chemical_potentials_from_elements_at_0_K_eV": {"I": -1.06, "Se": -0.42}, "in_equilibrium_with": ["the phases into which the crystal would decompose, in its place", "I₂ gas at 1000 K and 1 bar", "solid GeAs₂ from the Materials Project", "solid GeSe from Alexandria"]}, "unpaired_electrons": {"+1": 0, "0": 1}, "capture_of_a_carrier": {"charge_before": 0, "captures": "hole", "zero_phonon_line_eV": 0.68, "relaxation_energy_eV": 0.15, "mean_phonon_energy_meV": 21, "huang_rhys_factor": 6.9, "classical_barrier_to_nonradiative_capture_eV": 0.47, "emission_peak_if_radiative_eV": 0.53, "emission_width_at_300_K_eV": 0.21}}, "ground_state": {"method": "r²SCAN+rVV10", "program": "our DFT code", "energy_above_hull_meV_per_atom": 59, "magnetic_order": "none"}, "notes_on_the_results": {"notes": ["Aligned by the mean electrostatic potential, HSE06's valence-band top lies 0.22 eV below r²SCAN+rVV10's, and its conduction-band bottom 0.20 eV above r²SCAN+rVV10's, whose gap is 0.66 eV with the supercell's settings. Unless it is said below, a deep level stays put while those edges move, so its depth changes by that edge's shift.", "At a charge of +1, it has 2 Ge at 2.68 Å, where Se had 2 Ge at 2.38 Å. At a charge of 0, with one unpaired electron and 60% of the atoms' spin on five Ge, two As and one Se, it has 2 Ge at 2.71 Å, where Se had 2 Ge at 2.38 Å. At a charge of −1, it has 2 Ge at 2.67 to 2.86 Å, where Se had 2 Ge at 2.38 Å, and one Ge atom has moved 0.7 Å away from the defect's site.", "These energies put the crystal 36 meV per atom above its competing phases of other formulas, so it is taken as level with them, which narrows the chemical potentials' range or fixes them.", "At a charge of 0 the defect can capture a hole from the valence-band top, which frees 0.68 eV. The atoms then move, by 2.5 amu^½ Å in mass-weighted distance, and give 0.15 eV to phonons, so the emission peaks at 0.53 eV. Of that relaxation, 0.02 eV is the correction for the cell's size, mostly for the ions' polarisation beyond it. The motion and its forces are only those within the cell. By the forces that set off that motion, the phonons' mean energy is 21 meV, and so the Huang–Rhys factor is 6.9. That makes the band 0.13 eV wide at half its height in the cold, and 0.21 eV at 300 K. The two states' parabolas cross 0.47 eV up, which is the classical barrier to capture without light. Any error in HSE06's gap passes into these energies. Stiff modes rule the phonons' mean energy, so the Huang–Rhys factor is a lower bound. In our tests in GaN, this method's emission peaks were 0.15 to 0.9 eV too low.", "The energy at a charge of −1 turns on whether one of its orbitals shifts with a band edge from r²SCAN to HSE06, so neither that nor its levels are settled. Whether a charge more negative than 0 is stable isn't known, since that turns on an energy that this method can't give.", "These numbers aren't settled, and are only for information. With the Fermi level at the valence-band top, the formation energy came out at 2.72 eV at a charge of −1. Counted from the valence-band top, the runs put the level (0/−1) at 0.90 eV.", "The remaining notes are on the crystal's structure and ground state.", "The crystal lies 59 meV per atom above another structure of this formula, a measured one (COD 1524563) in space group Pnna.", "At its size, the gap in r²SCAN+rVV10 is typically 20 to 40% too narrow, by our tests, and can be under half the real one."]}, "run_times": {"this_property": ["Our DFT code, r²SCAN single point, 2 runs (6 atoms): 5 s (60 k-points) and 12 s (288 k-points) on 4 vCPUs (AMD EPYC).", "Our DFT code, r²SCAN single point with band energies (6 atoms, 162 k-points, bands at 235 k-points): 8 s on 16 vCPUs (AMD EPYC).", "Our DFT code, r²SCAN single point with band energies, 3 runs (6 atoms): from 8 s (162 k-points, bands at 15 k-points) to 12 s (162 k-points, bands at 50 k-points) on 4 vCPUs (AMD EPYC), summing to 30 s.", "Our DFT code, HSE06 single point with band energies (6 atoms, 108 k-points, bands at 6 k-points): 99 s on 16 vCPUs (AMD EPYC).", "Our DFT code, r²SCAN DFPT Γ-point phonons, permittivity and Born charges with their ground state (6 atoms, 288 k-points, further k-points of its own for the field's response): 87 s on 16 vCPUs (AMD EPYC).", "pydefect, finite-size charge corrections, 9 runs: 2 to 3 s each on 4 vCPUs (AMD EPYC), summing to 26 s.", "Its runs, timed or not, include those on the perfect crystal, and any on an element, but not those behind its hull of competing phases."]}}